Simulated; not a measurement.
{"formula": "TlTi2Cl6", "space_group": "C2/m", "property": "refractive index and optical absorption", "method": {"name": "r²SCAN+U+rVV10 by independent particles, moved to HSE06's gap, without excitons, local fields, phonons or spin–orbit coupling", "program": "dft", "known_error": "We have no test on magnets, and in our tests on 54 other crystals with direct gaps over 1.2 eV, it missed the refractive index measured below the gap by 3% on average."}, "notes": ["In a magnet one shift for all transitions is crude, and those within an ion's own shell, which colour many such crystals, are missing. If p, d or f levels of Tl form a band edge, spin–orbit coupling mixes them, which can brighten a weak or forbidden transition, though not one that parity forbids, and can shrink the spread between polarisations.", "HSE06 can hold up moments and open a false gap in a compound that is really a metal, as many with one d electron or a mixed valence are.", "The onsets share the error of HSE06's gap. In our tests on 44 magnetic insulators of 3d metals, HSE06 missed the measured gap, mostly an edge of absorption, by 0.7 eV on average, and was usually too wide.", "The remaining notes are on the crystal's structure and ground state.", "In our tests on five chlorides and bromides, the gap in r²SCAN with a U was up to 1.5 eV too narrow.", "r²SCAN+U+rVV10 can choose the wrong magnetic order, or give one to a crystal that really has none.", "A U can give moments to a compound with one d electron that really has none, as it does the metal SrVO₃, and VO₂, whose ions really pair.", "With a U, an order of the d orbitals can distort a crystal far more than it really does."], "caution": "Some of these results are doubtful; see the notes after them.", "values": {"refractive_index_at_long_wavelengths": 2.16, "electronic_permittivity": 4.82, "refractive_index_at_589_nm": 1.74, "refractive_index_at_589_nm_by_polarisation": {"along b": 1.33, "nearly perpendicular to the bc plane": 1.91, "at 7° from c": 1.98}, "birefringence_at_long_wavelengths": 0.796, "birefringence_at_589_nm": 0.645, "abbe_number": null, "onset_of_direct_absorption_at_1_per_μm_eV": 0.99, "onset_above_band_gap_eV": 0.0, "onset_of_direct_absorption_at_10_per_μm_eV": 1.1, "direct_absorption_at_589_nm_per_μm": 0.11, "efficiency_of_an_ideal_solar_cell_0.5_μm_thick_by_direct_absorption_percent": 24.5}, "structure": {"cell": {"a": 6.394, "b": 10.771, "c": 7.253, "beta": 90.89}, "sites": [["Tl", "2a", 0, 0, 0], ["Ti", "4h", 0, 0.3415, 0.5], ["Cl", "4i", 0.3714, 0, 0.7135], ["Cl", "8j", 0.1711, 0.1761, 0.3114]], "relaxed_in": "r²SCAN+U+rVV10 (U = 1.4 eV on Ti)", "starting_structure": "a calculated one from the Alexandria database"}, "ground_state": {"method": "r²SCAN+U+rVV10", "program": "dft", "energy_above_hull_meV_per_atom": 25, "magnetic_order": "ferromagnetic", "kind_of_order_is_decided_in_this_method": false}, "notes_on_the_results": {"notes": ["Every transition is moved up by 0.42 eV, which makes the least direct gap 0.99 eV, as in HSE06. That is also its band gap.", "The transition across r²SCAN+U+rVV10's least direct gap, at Γ, is weak: its Kane energy 2|p|²/m is 0.17 eV, as a mean over polarisations. No transition at that point up to 3.0 eV higher has a mean Kane energy of 1 eV.", "Some polarisation reaches 1 per μm at 0.99 eV, and each has done so by 2.33 eV. But they don't all reach it at once until 3.38 eV.", "Up to 8 eV, the mean ε₂, smoothed by 0.1 eV, has peaks of 6.8 at 1.2 eV and 4.8 at 7.2 eV.", "Light of 589 nm lies above the direct gap, so the index there is the real part of a complex one, which we haven't tested and which can change fast with the wavelength. The mean index rises by 0.2461 from 656 to 486 nm, for an Abbe number of 3.0, which doesn't count, since the crystal absorbs at or near those wavelengths.", "The mean indices, the absorption, its onsets and the efficiency are from n and k averaged over the three principal polarisations, whose permittivities are the eigenvalues of the complex tensor. The electronic permittivity is the mean of those eigenvalues in the static limit, and so needn't be the mean index squared. At 589 nm the three polarisations have indices of 1.33, 1.91 and 1.98, and coefficients 4πk/λ of 0.10, 0.13 and 0.10 per μm. The onsets that are given for single polarisations are for linear ones, which needn't be these. Where the polarisations differ much, a real film or powder can be far from their mean, depending on its grains' size and orientation.", "Sunlight (AM1.5G) offers 48.6 mA/cm² above the band gap of 0.99 eV, of which a film 500 nm thick on a mirror, with no reflection at its front, absorbs 38.2. With only the radiative loss of a perfect absorber with that gap, a film's efficiency would be 24.5%.", "The remaining notes are on the crystal's structure and ground state.", "The crystal's relaxation began in space group P-31m with 9 atoms in the primitive cell, and didn't keep that symmetry.", "The magnetic order is undecided, since the lowest states are too close to rank with confidence."]}, "run_times": {"this_property": ["HSE06 single point with band energies, 2 runs (9 atoms, 32 k-points, bands at 2 k-points, spin-polarised): 33 to 39 s each on 16 vCPUs (Intel Xeon).", "PBEsol+U single point, 2 runs (9 atoms, 12 k-points, spin-polarised): 4 to 9 s each on 4 vCPUs.", "PBEsol+U search for the lowest filling of the orbitals (9 atoms, 12 k-points, spin-polarised, light settings): 41 s on 4 vCPUs (AMD EPYC).", "r²SCAN+U+rVV10 single point with independent-particle optics (9 atoms, 192 k-points, 96-point k-mesh for the optics, 96 bands, k·p interpolation between the k-points, spin-polarised): 72 s on 16 vCPUs (Intel Xeon).", "r²SCAN+U+rVV10 single point with independent-particle optics (9 atoms, 192 k-points, 1 k-point for the optics, 25 empty bands, spin-polarised): 55 s on 16 vCPUs (Intel Xeon).", "Together these used 57 vCPU-minutes."]}}